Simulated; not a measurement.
{"formula": "Mg6Zn2In", "space_group": "Immm", "property": "plasma frequency and Fermi velocity", "method": {"name": "r²SCAN", "program": "The DFT code and BoltzTraP2 26.3.1", "known_error": "In our tests on 28 metals, its plasma frequencies missed the measured ones by 13% in the median and were mostly too high, most of all in the magnets Fe and FeSn, at 1.7 and 2.6 times the measured."}, "notes": ["BoltzTraP2 interpolated the bands from 4913 irreducible k-points. The sums over the Fermi surface are at 300 K, without spin–orbit coupling. The plasma frequency is Drude's, unscreened. All electrons are taken to have one mean free path λ, which isn't calculated. Correlations that make electrons heavier are left out."], "values": {"plasma_frequency_eV": 5.58, "rms_fermi_velocity_1e5_m_per_s": 8.53, "resistivity_times_mean_free_path_1e-16_ohm_m2": 14.4, "lowest_plasma_frequency_eV": 5.31, "highest_plasma_frequency_eV": 5.72, "resistivity_times_mean_free_path_along_best_axis_1e-16_ohm_m2": 13.6, "resistivity_times_mean_free_path_along_worst_axis_1e-16_ohm_m2": 15.5}, "structure": {"cell": {"a": 8.555, "b": 8.979, "c": 9.754}, "sites": [["Mg", "8l", 0, 0.2081, 0.1744], ["Mg", "8m", 0.2954, 0, 0.2508], ["Mg", "8n", 0.3098, 0.2825, 0], ["Zn", "4e", 0.1527, 0, 0], ["Zn", "4i", 0, 0, 0.3737], ["In", "2b", 0, 0.5, 0.5], ["In", "2d", 0.5, 0, 0.5]], "relaxed_in": "r²SCAN", "starting_structure": "a calculated one from the Alexandria database"}, "ground_state": {"method": "r²SCAN", "program": "dft", "energy_above_hull_meV_per_atom": 30, "magnetic_order": "none"}, "notes_on_the_results": {"notes": ["The plasma frequency is 5.72 eV along a, 5.70 along c and 5.31 along b, with a root mean square of 5.58. On their own k-mesh, these sums have 0.34 states per eV and atom at the Fermi level.", "The resistivity times λ is 13.6 × 10⁻¹⁶ Ω m² along c, 14.2 along a and 15.5 along b, with a harmonic mean of 14.4."]}, "run_times": {"this_property": ["r²SCAN single point with band energies, 13 runs (18 atoms, 5×5×5 k-mesh): from 14 s (bands at 38 k-points) to 95 s (bands at 1,638 k-points) on 16 vCPUs (AMD EPYC), summing to 9.8 min.", "BoltzTraP2, band interpolation and Boltzmann transport, 5 runs (18 atoms, 7 bands): from 8 s (38 irreducible k-points) to 21 s (1,728 irreducible k-points) on 4 vCPUs (AMD EPYC), summing to 54 s.", "BoltzTraP2, band interpolation and Boltzmann transport (18 atoms, 7 bands, 4,913 irreducible k-points): 96 s on 32 vCPUs (AMD EPYC).", "Together these used 3.5 vCPU-hours."]}}